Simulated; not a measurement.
{"formula": "Sr3TiNb2O9", "space_group": "P-3m1", "property": "a calculation that gave no result", "of": {"calculation": "magnetocrystalline anisotropy", "settings": {"functional": "r2SCAN", "self-consistent": false}}, "method": {"name": "magnetocrystalline anisotropy, for the crystal as relaxed in r²SCAN+U (U = 1.4 eV on Ti)", "program": "dft"}, "notes": ["The remaining notes are on the crystal's structure and ground state.", "r²SCAN+U can choose the wrong magnetic order, or give one to a crystal that really has none."], "caution": "The crystal's structure or ground state is in some doubt; see the notes after the results.", "structure": {"cell": {"a": 5.652, "c": 6.928}, "sites": [["Sr", "1a", 0, 0, 0], ["Sr", "2d", "1/3", "2/3", 0.3384], ["Ti", "1b", 0, 0, 0.5], ["Nb", "2d", "1/3", "2/3", 0.8286], ["O", "3e", 0.5, 0, 0], ["O", "6i", 0.1654, 0.8346, 0.6648]], "relaxed_in": "r²SCAN+U (U = 1.4 eV on Ti)", "starting_structure": "a calculated one from the Alexandria database"}, "ground_state": {"method": "r²SCAN+U", "program": "dft", "energy_above_hull_meV_per_atom": 2, "magnetic_order": "ferromagnetic", "kind_of_order_is_decided_in_this_method": false}, "notes_on_the_results": {"notes": ["The anisotropy is not settled, since the spins' response to spin–orbit coupling could not be solved.", "The remaining notes are on the crystal's structure and ground state.", "The magnetic order is undecided, since the lowest states are too close to rank with confidence.", "The ground state's Fermi level lies about 0.9 eV above a gap of about 2.8 eV, with 2 electrons between them for every 15 atoms.", "The crystal comes out as a metal with its U, which suits insulators: a U favours moments, and an order of charges or orbitals that would open a gap can be missed."]}, "run_times": {"this_calculation": ["r²SCAN single point with force-theorem magnetic anisotropy, stopped by an error (15 atoms, 288 k-points, spin-polarised): 40 s on 16 vCPUs (AMD EPYC)."]}}